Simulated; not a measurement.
{"formula": "Li6AsS5I", "space_group": "Cc", "property": "spin–orbit splittings at the band edges", "method": {"name": "r²SCAN with spin–orbit coupling", "program": "dft", "known_error": "In our tests on 11 semiconductors with no atom heavier than tellurium, r²SCAN's split-off energies were typically 5% under the measured ones (in Carrier and Wei, arXiv:cond-mat/0403409), while its gaps are usually too narrow, and its spin splittings have had only one test against measurement (Sakano et al., arXiv:1205.3005)."}, "notes": ["The bands, and so the gap, were made self-consistent with spin–orbit coupling, with no atom moved.", "The remaining notes are on the crystal's structure and ground state.", "The gap in r²SCAN is typically 20 to 30% too narrow, by our tests.", "With spin–orbit coupling a gap in r²SCAN is usually too narrow, so it needn't be nearer the real one than the gap without."], "caution": "Some of these results are doubtful; see the notes after them.", "values": {"r²SCAN_gap_without_the_coupling_eV": 1.75, "r²SCAN_gap_with_the_coupling_eV": 1.65, "valence_top_at": "Γ", "conduction_bottom_at": "Γ", "valence_spin_splitting_meV": 0, "valence_spin_splitting_coefficient_α_eV_Å": "under 0.05", "conduction_spin_splitting_meV": 0, "conduction_spin_splitting_coefficient_α_eV_Å": "under 0.05"}, "structure": {"cell": {"a": 12.545, "b": 7.163, "c": 12.637, "beta": 108.96}, "sites": [["Li", "4a", 0, 0.0018, 0], ["Li", "4a", 0.0149, 0.4807, 0.4997], ["Li", "4a", 0.0173, 0.333, 0.2], ["Li", "4a", 0.1866, 0.249, 0.9214], ["Li", "4a", 0.2069, 0.01, 0.6928], ["Li", "4a", 0.2886, 0.4183, 0.1873], ["As", "4a", 0.2501, 0.2443, 0.4528], ["S", "4a", 0.067, 0.2352, 0.3941], ["S", "4a", 0.1232, 0.2519, 0.0802], ["S", "4a", 0.3036, 0.4925, 0.3855], ["S", "4a", 0.3125, 0.0025, 0.8926], ["S", "4a", 0.314, 0.2533, 0.6343], ["I", "4a", 0.0063, 0.2505, 0.6951]], "relaxed_in": "r²SCAN", "starting_structure": "a calculated one from the Materials Cloud three-dimensional crystals database, as copied in the data set Massive Atomic Diversity"}, "ground_state": {"method": "r²SCAN", "program": "dft", "energy_above_hull_meV_per_atom": 0, "magnetic_order": "none"}, "notes_on_the_results": {"notes": ["Without the coupling, the valence edge at Γ has three levels within 71 meV. With it, the second pair of levels there lies 41 meV lower than the first, and the third 223 meV lower. The closest fit to one threefold level has a split-off energy of 194 meV. That doesn't count as a value, since without the coupling another level lies only 117 meV beyond them, and may be among those pairs.", "Without the coupling, the conduction edge isn't a threefold level that lies clear of the other bands, so it gets no split-off energy.", "Spins at the valence edge: the band's two branches lie within 1 meV of each other. Near Γ they have no splitting that is linear in k, or one with a coefficient under 0.05 eV Å. The fit gives about 0.045, which is too small to be resolved here.", "Spins at the conduction edge: the band's two branches lie within 1 meV of each other. Near Γ they have no splitting that is linear in k, or one with a coefficient under 0.05 eV Å.", "The remaining notes are on the crystal's structure and ground state.", "The competing phase LiI in space group P6_3mc has its ions in tetrahedra, and isn't the usual form, which is rock salt."]}, "run_times": {"this_property": ["r²SCAN+SOC single point with band energies (26 atoms, 24 k-points, with a search for the band edges over many further k-points): 2.2 min on 16 vCPUs (AMD EPYC)."]}}